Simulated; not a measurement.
{"formula": "Nb2C", "space_group": "Pnma", "property": "Raman spectrum", "method": {"name": "harmonic modes at Γ, from force constants by perturbation theory in r²SCAN", "program": "The DFT code, with our own scripts for the modes and their symmetries", "known_error": "In our tests on 8 metals, half of 23 measured Raman lines were met within 2.1%, but three were 13 to 15% off."}, "notes": ["Only a few kinds of bond are examined in naming a mode's motion, so it may also stretch others.", "The lines' areas aren't calculated.", "The k-points can move a metal's low modes far: in our tests a denser mesh raised one by half in one metal, and made a large imaginary one real in another."], "caution": "Some of these results are doubtful; see the notes after them.", "structure": {"cell": {"a": 10.973, "b": 3.093, "c": 4.976}, "sites": [["Nb", "4c", 0.0461, 0.25, 0.246], ["Nb", "4c", 0.2033, 0.25, 0.7348], ["C", "4c", 0.3757, 0.25, 0.4902]], "relaxed_in": "r²SCAN", "starting_structure": "a calculated one from the Materials Project"}, "values": {"lines_allowed_by_symmetry": 18, "strongest_line_cm-1": null, "strongest_line_percent_of_area": null, "strongest_line_efficiency_1e-9_per_cm_per_sr": null, "total_efficiency_1e-9_per_cm_per_sr": null, "lines": [{"frequency_cm-1": 109, "symmetry": "Ag", "kinetic_energy_and_motion": "Nb 97%"}, {"frequency_cm-1": 126, "symmetry": "B3g", "kinetic_energy_and_motion": "Nb 96%"}, {"frequency_cm-1": 165, "symmetry": "B1g", "kinetic_energy_and_motion": "Nb 100%"}, {"frequency_cm-1": 179, "symmetry": "B1g", "kinetic_energy_and_motion": "Nb 97%"}, {"frequency_cm-1": 180, "symmetry": "B3g", "kinetic_energy_and_motion": "Nb 100%"}, {"frequency_cm-1": 193, "symmetry": "B2g", "kinetic_energy_and_motion": "Nb 99%"}, {"frequency_cm-1": 196, "symmetry": "Ag", "kinetic_energy_and_motion": "Nb 99%"}, {"frequency_cm-1": 204, "symmetry": "B2g", "kinetic_energy_and_motion": "Nb 97%"}, {"frequency_cm-1": 231, "symmetry": "B2g", "kinetic_energy_and_motion": "Nb 97%"}, {"frequency_cm-1": 244, "symmetry": "Ag", "kinetic_energy_and_motion": "Nb 98%"}, {"frequency_cm-1": 271, "symmetry": "Ag", "kinetic_energy_and_motion": "Nb 98%"}, {"frequency_cm-1": 290, "symmetry": "B2g", "kinetic_energy_and_motion": "Nb 100%"}, {"frequency_cm-1": 559, "symmetry": "Ag", "kinetic_energy_and_motion": "C 94%; stretches Nb–C"}, {"frequency_cm-1": 566, "symmetry": "B2g", "kinetic_energy_and_motion": "C 97%; stretches Nb–C"}, {"frequency_cm-1": 604, "symmetry": "B2g", "kinetic_energy_and_motion": "C 95%; stretches Nb–C"}, {"frequency_cm-1": 618, "symmetry": "Ag", "kinetic_energy_and_motion": "C 98%; stretches Nb–C"}, {"frequency_cm-1": 636, "symmetry": "B1g", "kinetic_energy_and_motion": "C 97%; stretches Nb–C"}, {"frequency_cm-1": 656, "symmetry": "B3g", "kinetic_energy_and_motion": "C 96%; stretches Nb–C"}], "optical_modes_by_where_symmetry_allows_them": {"Raman": "6Ag + 3B1g + 6B2g + 3B3g", "infrared": "5B1u + 2B2u + 5B3u", "neither Raman nor infrared": "3Au"}}, "ground_state": {"method": "r²SCAN", "program": "dft", "energy_above_hull_meV_per_atom": 0, "magnetic_order": "none"}, "notes_on_the_results": {"notes": ["In r²SCAN the crystal has no gap, so any laser would be in resonance.", "A separate calculation of its harmonic spectrum, by frozen waves, found no imaginary mode at its own wavevectors."]}, "run_times": {"this_property": ["r²SCAN DFPT Γ-point phonons with their ground state (12 atoms, 480 k-points): 11 min on 16 vCPUs (AMD EPYC)."]}}